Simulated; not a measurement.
{"formula": "BaCd2As2", "space_group": "P-3m1", "property": "surface energy and band edges", "of": {"face": "(0 0 0 1)", "termination": "Cd, with As at 0.83 Å beneath it as cut"}, "method": {"name": "r²SCAN+rVV10 on a slab, with HSE06 for the band edges that are marked so", "program": "dft", "known_error": "In our tests on ten faces, ionisation energies were on average 0.4 eV off in HSE06 and 0.8 in r²SCAN, and up to 1.1 and 1.7 too low (MgO), and seven faces' affinities 0.3 and 0.4 eV off on average, and up to 0.9 and 1.2; the surface energy is untested."}, "notes": ["The cut breaks 11.3 Cd–As (2.81 Å) bonds per nm², besides 17.0 Cd–Cd (3.28 Å) contacts, for the two new faces together.", "The slab is bare and stoichiometric. A learned potential (PET-OMat) chose its cut and starting positions, from which r²SCAN+rVV10 relaxed it, with its middle held. A reconstruction may have been missed."], "caution": "The crystal's structure or ground state is in some doubt; see the notes after the results.", "structure": {"cell": {"a": 4.521, "c": 7.688}, "sites": [["Ba", "1a", 0, 0, 0], ["Cd", "2d", "1/3", "2/3", 0.3708], ["As", "2d", "1/3", "2/3", 0.7367]], "relaxed_in": "r²SCAN+rVV10", "starting_structure": "a calculated one from the Materials Project", "slab": {"atoms": 15, "thickness_A": 23.1, "surface_cell": {"a": 4.52, "b": 4.52, "gamma": 120.0}}}, "values": {"surface_energy_J_per_m2": 0.67, "ionisation_energy_eV": 4.4, "electron_affinity_eV": 3.66, "ionisation_energy_hse06_eV": 4.43, "electron_affinity_hse06_eV": 3.45, "gap_at_face_eV": 0.74, "tensile_surface_stress_averaged_over_directions_N_per_m": 0.4, "outer_atoms_move_out_from_slab_middle_A": {"Cd": -0.21}}, "ground_state": {"method": "r²SCAN+rVV10", "program": "dft", "energy_above_hull_meV_per_atom": 0, "magnetic_order": "none"}, "notes_on_the_results": {"notes": ["The remaining notes are on the crystal's structure and ground state.", "Learned potentials relaxed some other structures of this formula and put them higher, and DFT didn't calculate them, so one may still be lower.", "At its size, the gap in r²SCAN+rVV10 is typically 20 to 40% too narrow, by our tests, and can be under half the real one."]}, "run_times": {"this_property": ["The learned potential PET-OMat, first guess at the structure, which DFT may not use (5 atoms): 7 s on 4 vCPUs (AMD EPYC).", "The learned potential PET-OMat, screening and relaxations of candidate slabs, 3 runs (at most 128 atoms): from 30 s (1 face) to 2.1 min (12 faces) on 16 vCPUs (Intel Xeon), summing to 3.3 min.", "r²SCAN+rVV10 relaxation in a fixed cell, 7 runs (cell with vacuum): from 15 s (15 atoms, 25 k-points, 2 steps) to 92 s (80 atoms, 9 k-points, 5 steps) on 16 vCPUs (Intel Xeon), summing to 6.8 min.", "r²SCAN+rVV10 relaxation in a fixed cell (10 atoms, 25 k-points, cell with vacuum, 4 steps): 14 s on 4 vCPUs (Intel Xeon).", "r²SCAN+rVV10 single point, 9 runs: from 16 s (30 atoms, 8 k-points, cell with vacuum) to 3.4 min (80 atoms, 12 k-points, cell with vacuum) on 16 vCPUs (Intel Xeon), summing to 10 min.", "r²SCAN+rVV10 single point, 7 runs: from 5 s (5 atoms, 245 k-points) to 41 s (5 atoms, 273 k-points) on 4 vCPUs (Intel Xeon), summing to 2.8 min.", "r²SCAN+rVV10 single point with band energies, 4 runs (cell with vacuum): from 18 s (15 atoms, 49 k-points, bands at 12 k-points) to 6.7 min (80 atoms, 12 k-points, bands at 12 k-points) on 16 vCPUs (Intel Xeon), summing to 8.8 min.", "r²SCAN+rVV10 single point with band energies, 2 runs (5 atoms, bands at 1 k-point): 7 s (144 k-points) and 8 s (196 k-points) on 4 vCPUs (Intel Xeon).", "HSE06 single point with band energies (5 atoms, 144 k-points, bands at 2 k-points): 22 s on 16 vCPUs (AMD EPYC).", "HSE06 single point, 4 runs (cell with vacuum): from 25 s (10 atoms, 16 k-points) to 3.5 min (60 atoms, 4 k-points) on 16 vCPUs (Intel Xeon), summing to 8.5 min.", "Together these used 10 vCPU-hours.", "These runs were for 4 cuts of its faces together."]}}